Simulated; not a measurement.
{"formula": "HfTaNiSi2", "space_group": "C2/m", "property": "orbital make-up of the electronic states", "method": {"name": "r²SCAN, with Löwdin's projections of the states", "program": "our DFT code", "known_error": "In our tests on 61 crystals, our DFT code and VASP agreed within 0.05 eV on a centre and 1 point on a share nine times in ten, but another choice of orbitals often changes a share by 10 to 60% of itself, and typically moves a centre by 0.1 eV, or by 0.3 for an early metal's d and 0.7 for a metal's p."}, "notes": ["Our DFT code projects the states on free atoms' orbitals, made orthogonal by Löwdin's method, and our own script averages over energy, so counts and shares are approximate.", "A shell's centre is the mean energy of the middle 80% of its filled states, over all its element's atoms, and its marks are the means around their 10% and 90% points. Its count includes its share of the bonds, so a formally empty shell has one too.", "Energies are from the Fermi level, and states are counted down to −12 eV, or −17 for Hf 5d, Ta 5d and Si 3p. A shell may have gaps between its marks, so its centre is a mean and needn't be a level. Weight in a distant band can pull a mark far out, and the centre too.", "Densities of states are of both spins, and are converged to about 5%, except beside narrow peaks and in dips. Those at the Fermi level are averaged over about 0.1 eV, so beside a steep edge they take in its tail.", "The rest of the states lies in shells that aren't named, such as most elements' outer s, or in no orbital, as between the atoms. Most metals' empty p shells aren't projected on, so their neighbours' counts and shares take in part of that weight.", "These states are calculated without spin–orbit coupling, which would split Hf 5d and Ta 5d."], "values": {"filled_shells": {"Hf 5d": {"electrons_per_atom": 3.3, "centre_eV": -3.07, "lower_mark_eV": -7.7, "upper_mark_eV": -0.5}, "Ta 5d": {"electrons_per_atom": 4.2, "centre_eV": -2.56, "lower_mark_eV": -6.3, "upper_mark_eV": -0.5}, "Ni 3d": {"electrons_per_atom": 8.9, "centre_eV": -2.72, "lower_mark_eV": -4.4, "upper_mark_eV": -1.2}, "Si 3p": {"electrons_per_atom": 3.0, "centre_eV": -4.21, "lower_mark_eV": -7.5, "upper_mark_eV": -1.6}}, "states_at_the_fermi_level_per_eV_per_atom": 0.44, "mean_states_per_eV_per_atom_in_ranges_from_the_fermi_level": {"−1.5 to 0 eV": 0.56, "−0.3 to 0 eV": 0.48, "0 to 0.3 eV": 0.44, "0 to 1.5 eV": 0.36}, "shares_at_the_fermi_level_percent": {"Ta 5d": 33, "Hf 5d": 31, "Ni 3d": 19, "Si 3p": 10, "the rest": 7}, "states_at_the_fermi_level_per_eV_per_atom_of_its_element": {"Hf 5d": 0.68, "Ta 5d": 0.73, "Ni 3d": 0.42, "Si 3p": 0.11}}, "structure": {"cell": {"a": 9.449, "b": 3.813, "c": 9.235, "beta": 118.2}, "sites": [["Hf", "4i", 0.0075, 0, 0.1796], ["Ta", "4i", 0.1896, 0, 0.5996], ["Ni", "4i", 0.2862, 0, 0.1549], ["Si", "4i", 0.3497, 0, 0.9335], ["Si", "4i", 0.475, 0, 0.6129]], "relaxed_in": "r²SCAN", "starting_structure": "a calculated one from the Open Quantum Materials Database"}, "ground_state": {"method": "r²SCAN", "program": "our DFT code", "energy_above_hull_meV_per_atom": 34, "magnetic_order": "none"}, "notes_on_the_results": {"notes": ["Within 1.5 eV of the Fermi level the density of states, per eV and atom and averaged over about 0.1 eV, is highest (0.84) at the lower end of that range. Within 1.5 eV of the Fermi level it is lowest (0.14) at +0.60 eV."]}, "run_times": {"this_property": ["Our DFT code, r²SCAN single point with density of states (10 atoms, 10×10×10 k-mesh, 19×19×19 k-mesh for the density of states): 1.8 min on 16 vCPUs (AMD EPYC)."]}}